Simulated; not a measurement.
{"formula": "Ba2Fe7O18", "space_group": "P-1", "property": "relaxed structure and formation energy", "method": {"name": "r²SCAN+U (U = 2.5 eV on Fe)", "program": "dft", "known_error": "On oxides and halides with a U in our tests, it missed measured formation enthalpies by 0.03 eV per atom and volumes by 1% on average. Its competing phases and elements may have used any of our builds. Put on one zero, their energies agreed within 0.13 meV per atom in nine of ten, but about one magnetic run in fifty ended in another state."}, "notes": ["A learned potential took the relaxation's first steps, and DFT finished it. No distortion of lower symmetry was looked for, except any that an order of spins or orbitals brings, so the crystal may be unstable against one.", "The hull is built from a list of measured and predicted phases of these elements, in the same method. Most of those were relaxed by a learned potential and then loosely by DFT, which in a few left the potential's cell as it was.", "The energies of the metals with a U, and of O₂, F₂ and Cl₂, each have a shift that is fitted to measured formation enthalpies.", "A label such as Fe1 counts that element's sites, in the structure's order.", "The formation energy is relative to bcc Ba, Fe's fitted energy and O₂'s fitted energy.", "Our list of phases has no other structure of this formula, so none was compared.", "Its gap is called direct or indirect in the zone of the magnetic cell, which is twice as large as the crystal's primitive cell and folds its bands.", "In our tests on oxides, the gap in r²SCAN with a U missed measured ones by 0.5 eV on average, and was about as often too wide as too narrow.", "r²SCAN+U can choose the wrong magnetic order, or give one to a crystal that really has none."], "caution": "Some of these results are doubtful; see the notes after them.", "values": {"formation_energy_eV_per_atom": -1.465, "energy_above_hull_meV_per_atom": 142, "band_gap_eV": 0.2, "gap_is_direct": false, "least_direct_gap_eV": 0.26, "density_g_per_cm3": 5.33, "volume_Å3_per_atom": 11.01, "magnetic_order": "antiferromagnetic", "kind_of_order_is_decided_in_this_method": true, "net_moment_μB_per_formula_unit": 0.0, "dimensions_of_bonding": 3, "is_polar": false, "nearest_neighbours_Å": {"Fe–O": 1.71, "Ba–O": 2.73}, "neighbours": {"Ba": "12 O at 2.73 to 2.91 Å [BaO₁₂ anticuboctahedron; 1 more O at 3.57 Å]", "Fe1 and Fe2": "6 O at 1.77 to 2.07 Å [FeO₆ octahedron, uneven bonds, angles 79 to 98°]", "Fe3 and Fe4": "6 O at 1.71 to 2.00 Å [FeO₆ octahedron, uneven bonds, angles 77 to 102°]", "O1": "2 Fe at 1.77 and 1.81 Å (133° apart) and 1 Ba at 2.87 Å", "O2 and O3": "2 Fe at 1.76 to 1.96 Å (130 to 135° apart) and 2 Ba at 2.80 to 2.89 Å", "O4": "3 Fe (1 at 1.83, 1 at 1.99 and 1 at 2.07 Å)", "O5 and O8": "2 Fe at 1.81 to 1.88 Å (101 to 105° apart) and 2 Ba at 2.73 to 2.85 Å", "O6 and O7": "3 Fe at 1.89 to 2.03 Å and 1 Ba at 2.88 to 2.91 Å", "O9": "2 Fe at 1.71 and 2.03 Å (130° apart) and 1 Ba at 2.77 Å"}, "shortest_distances_of_other_pairs_Å": {"Fe–Fe": 2.85, "Ba–Fe": 3.45}, "lowest_mixture_of_other_formulas": [{"formula": "BaFe4O7", "space_group": "P6_3/m", "share_of_atoms": 0.741, "formation_energy_eV_per_atom": -1.986, "structure_is_from": "the Materials Project"}, {"formula": "O2", "share_of_atoms": 0.198}, {"formula": "BaFeO3", "space_group": "R3m", "share_of_atoms": 0.062, "formation_energy_eV_per_atom": -2.208}], "energy_above_that_mixture_meV_per_atom": 142}, "structure": {"cell": {"a": 6.666, "b": 6.906, "c": 7.205, "alpha": 94.31, "beta": 92.37, "gamma": 115.61}, "sites": [["Ba", "2i", 0.3157, 0.6893, 0.1323], ["Fe", "1a", 0, 0, 0], ["Fe", "2i", 0.1759, 0.8645, 0.6733], ["Fe", "2i", 0.1824, 0.3836, 0.6909], ["Fe", "2i", 0.4022, 0.2789, 0.3815], ["O", "2i", 0.0877, 0.7728, 0.4341], ["O", "2i", 0.0902, 0.2814, 0.9036], ["O", "2i", 0.1, 0.597, 0.7618], ["O", "2i", 0.1271, 0.15, 0.2532], ["O", "2i", 0.251, 0.9893, 0.9231], ["O", "2i", 0.2882, 0.1741, 0.6111], ["O", "2i", 0.3222, 0.512, 0.4806], ["O", "2i", 0.4682, 0.5602, 0.8061], ["O", "2i", 0.4966, 0.9074, 0.6652]], "relaxed_in": "r²SCAN+U (U = 2.5 eV on Fe)", "before_relaxation": {"source": "a guess, made by putting other elements into another crystal's structure, and relaxing or resizing it with learned potentials", "space_group": "P-1", "cell": {"a": 6.569, "b": 6.926, "c": 7.176, "alpha": 94.73, "beta": 91.5, "gamma": 115.15}, "sites": [["Ba", "2i", 0.3249, 0.7019, 0.1385], ["Fe", "1a", 0, 0, 0], ["Fe", "2i", 0.1669, 0.8507, 0.6815], ["Fe", "2i", 0.1832, 0.3785, 0.6938], ["Fe", "2i", 0.4034, 0.2848, 0.3845], ["O", "2i", 0.0853, 0.7706, 0.4428], ["O", "2i", 0.0889, 0.2651, 0.9038], ["O", "2i", 0.0942, 0.5917, 0.7668], ["O", "2i", 0.1214, 0.1492, 0.2515], ["O", "2i", 0.2542, 0.9863, 0.9224], ["O", "2i", 0.2838, 0.1721, 0.6085], ["O", "2i", 0.3186, 0.5081, 0.4831], ["O", "2i", 0.4671, 0.558, 0.8073], ["O", "2i", 0.4731, 0.891, 0.6692]]}}, "notes_on_the_results": {"notes": ["Through its 12 O, Ba shares faces with 1 Ba and 3 Fe, edges with 2 Ba and 5 Fe, and corners with 7 Fe. Through its 6 O, each Fe shares faces with 0 to 2 Ba, edges with 1 to 2 Ba and 1 to 3 Fe, and corners with 1 to 4 Ba and 4 to 6 Fe (Fe–O–Fe 126 to 137°).", "Occupations of the d shells' natural orbitals, out of 1 for each spin, with U = 2.5 eV on Fe: Fe1, majority 0.99 × 3, 0.95, 0.70 and minority 0.39, 0.31, 0.20, 0.14, 0.13; Fe2, majority 0.99 × 3, 0.96, 0.73 and minority 0.36, 0.28, 0.22, 0.16, 0.12; Fe3, majority 0.99 × 3, 0.66, 0.63 and minority 0.44, 0.42, 0.27, 0.25, 0.24; Fe4, majority 0.99 × 3, 0.68, 0.63 and minority 0.42, 0.40, 0.31, 0.30, 0.19.", "The electrons with a U may settle in several states, and this is the lowest that a search found in this cell."]}, "run_times": {"relaxation_and_ground_state": ["The learned potential PET-OMat, first guess at the structure, which DFT may not use (27 atoms): 12 s on 4 vCPUs (AMD EPYC).", "r²SCAN+U single point, 81 runs: from 17 s (27 atoms, 120 k-points, light settings) to 6.8 min (54 atoms, 192 k-points, spin-polarised) on 16 vCPUs (AMD EPYC), summing to 74 min.", "r²SCAN+U search for the lowest filling of the orbitals (27 atoms, 8 k-points, spin-polarised, light settings): 5.1 min on 4 vCPUs (AMD EPYC).", "r²SCAN+U search for the lowest filling of the orbitals (54 atoms, 8 k-points, spin-polarised, light settings): 33 s on 16 vCPUs (AMD EPYC).", "r²SCAN+U relaxation, 7 runs (spin-polarised): from 72 s (54 atoms, 32 k-points, 9 steps) to 2.7 min (27 atoms, 144 k-points, 13 steps) on 16 vCPUs (AMD EPYC), summing to 14 min.", "r²SCAN+U single point with band energies, 2 runs (54 atoms, 192 k-points, spin-polarised): 4.3 min (bands at 46 k-points) and 5.5 min (bands at 154 k-points) on 16 vCPUs (AMD EPYC).", "Together these used 27 vCPU-hours."]}}